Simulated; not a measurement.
{"formula": "CuSbS2", "space_group": "Pnma", "property": "Seebeck coefficient against doping and temperature", "of": {"carriers": "holes"}, "method": {"name": "Boltzmann equation at a constant relaxation time, on HSE06's bands with spin–orbit coupling, as our own script fitted them to its levels and r²SCAN's", "program": "The DFT code and BoltzTraP2 26.3.1", "known_error": "In our tests on 16 doped crystals with gaps under 1 eV in r²SCAN, it missed 66 measured coefficients by 20 μV/K in the median, and nine in ten by under 70."}, "notes": ["BoltzTraP2 interpolated the bands from 444 k-points that symmetry leaves distinct, and misses further points near the edges by about 3 meV.", "Each mass is that of one parabolic band with as many holes and the same conductivity or Seebeck coefficient.", "The values without an axis are for grains of all orientations side by side.", "While one sign of carrier conducts, the coefficient depends on how the relaxation time changes with energy, and not on its length. The second set of values has scattering in proportion to the density of states, which in doped crystals missed measurements by more, nearly always falling short, and sometimes had the wrong sign.", "Doping only moves the Fermi level in the static crystal's bands, which is crude at 10²¹ per cm³. Phonon drag and polarons are left out, and whether the crystal can be so doped or so heated isn't calculated.", "The remaining notes are on the crystal's structure and ground state.", "r²SCAN+rVV10 puts Cu's and Ag's filled d levels too high, so such a compound's gap is typically 0.6 to 1.1 eV too narrow, and can close."], "caution": "Some of these results are doubtful; see the notes after them.", "structure": {"cell": {"a": 6.045, "b": 3.772, "c": 14.41}, "sites": [["Cu", "4c", 0.2458, 0.25, 0.1736], ["Sb", "4c", 0.2738, 0.25, 0.9364], ["S", "4c", 0.1216, 0.25, 0.3224], ["S", "4c", 0.378, 0.25, 0.5986]], "relaxed_in": "r²SCAN+rVV10", "starting_structure": "a measured one from the Crystallography Open Database"}, "values": {"net_doping_per_cm3": [1e+18, 1e+19, 1e+20, 1e+21], "seebeck_coefficient_microvolt_per_K": {"300 K": [645, 447, 251, 85], "600 K": [730, 532, 335, 153], "900 K": [777, 581, 384, 193]}, "seebeck_coefficient_with_scattering_by_density_of_states_microvolt_per_K": {"300 K": [616, 418, 224, 51], "600 K": [688, 490, 293, 112], "900 K": [731, 536, 338, 152]}, "seebeck_coefficient_by_axis_microvolt_per_K": {"a": {"300 K": [630, 432, 235, 66], "600 K": [703, 504, 307, 126], "900 K": [747, 551, 354, 166]}, "b": {"300 K": [659, 461, 267, 103], "600 K": [757, 559, 361, 174], "900 K": [802, 606, 408, 212]}, "c": {"300 K": [656, 458, 260, 81], "600 K": [730, 532, 334, 149], "900 K": [772, 575, 377, 184]}}, "conductivity_over_relaxation_time_1e18_per_ohm_m_s": {"300 K": [0.014, 0.14, 1.4, 15], "600 K": [0.015, 0.15, 1.5, 15], "900 K": [0.015, 0.15, 1.5, 15]}, "conductivity_over_relaxation_time_by_axis_1e18_per_ohm_m_s": {"a": {"300 K": [0.02, 0.2, 1.9, 17], "600 K": [0.018, 0.18, 1.8, 16], "900 K": [0.016, 0.16, 1.6, 15]}, "b": {"300 K": [0.014, 0.14, 1.5, 20], "600 K": [0.018, 0.18, 1.9, 22], "900 K": [0.021, 0.21, 2.1, 24]}, "c": {"300 K": [0.0071, 0.071, 0.74, 8.3], "600 K": [0.008, 0.08, 0.8, 8.4], "900 K": [0.0081, 0.081, 0.81, 8.2]}}, "undoped_seebeck_coefficient_microvolt_per_K": {"900 K": -485}, "undoped_seebeck_coefficient_with_scattering_by_density_of_states_microvolt_per_K": {"900 K": -539}, "undoped_seebeck_coefficient_by_axis_microvolt_per_K": {"a": {"900 K": -538}, "b": {"900 K": -529}, "c": {"900 K": -108}}, "undoped_conductivity_over_relaxation_time_1e18_per_ohm_m_s": {"900 K": 0.0012}, "undoped_conductivity_over_relaxation_time_by_axis_1e18_per_ohm_m_s": {"a": {"900 K": 0.0014}, "b": {"900 K": 0.0018}, "c": {"900 K": 0.00039}}, "undoped_carriers_of_each_sign_per_cm3": {"900 K": 2.1e+16}, "fermi_level_below_the_valence_band_top_eV": {"300 K": [-0.13, -0.07, -0.01, 0.12], "600 K": [-0.31, -0.19, -0.07, 0.1], "900 K": [-0.51, -0.33, -0.15, 0.07]}, "conductivity_mass_in_electron_masses": {"300 K": [2.1, 2.1, 2.0, 1.9], "600 K": [1.9, 1.9, 1.9, 1.8], "900 K": [1.9, 1.9, 1.9, 1.8]}, "seebeck_mass_in_electron_masses": {"300 K": [3.2, 3.2, 3.2, 3.0], "600 K": [3.1, 3.1, 3.1, 3.1], "900 K": [3.1, 3.1, 3.1, 3.0]}, "highest_power_factor_over_relaxation_time_1e10_W_per_m_K2_s": {"300 K": 11, "600 K": 36, "900 K": 57}, "doping_at_that_power_factor_per_cm3": {"300 K": 4e+20, "600 K": 1e+21, "900 K": 1e+21}, "seebeck_coefficient_at_that_power_factor_microvolt_per_K": {"300 K": 136, "600 K": 153, "900 K": 193}, "gap_of_these_bands_eV": 1.6}, "ground_state": {"method": "r²SCAN+rVV10", "program": "dft", "energy_above_hull_meV_per_atom": 2, "magnetic_order": "none"}, "notes_on_the_results": {"notes": ["The bands are r²SCAN's, corrected by a fit to HSE06's own levels at 50 k-points. Near the edges the fit misses a point that is left out of it by about 14 meV, on average.", "The bands have a gap of 1.60 eV, against a gap of 0.99 eV in r²SCAN with spin–orbit coupling.", "Within 0.3 eV of their top, the valence bands have maxima at the zone-boundary point k = (0, 0, 0.5) (one valley, shared by 2 bands). Here k is in the reciprocal axes of the conventional cell. Near the valence band's top the fit misses one of HSE06's own levels by 52 meV, so a valley there may be only the fit's, and the holes' masses and coefficients may be well off. Valleys with a barrier of under 15 meV between them count as one.", "The undoped values hang on the gap, and the coefficient above all on the assumption that electrons and holes have the same relaxation time. At 900 K they hold only for a perfect crystal, since a real one's defects can outnumber so few carriers. At 300 and 600 K the gap is too wide for the sums to give them.", "The highest power factor is sought among the dopings of 10¹⁷ to 10²¹ per cm³ that give the coefficient the carriers' own sign, and leave the Fermi level within 0.5 eV of the gap. At 600 and 900 K it is still rising at one of those limits.", "The remaining notes are on the crystal's structure and ground state.", "Learned potentials relaxed some other structures of this formula and put them higher, and DFT didn't calculate them, so one may still be lower."]}, "run_times": {"this_property": ["r²SCAN single point, 2 runs (16 atoms): 13 s (30 k-points) and 25 s (120 k-points) on 4 vCPUs (Intel Xeon).", "r²SCAN single point with band energies (16 atoms, 30 k-points, bands at 56 k-points): 8 s on 16 vCPUs (AMD EPYC).", "r²SCAN single point with band energies, 4 runs (16 atoms, 30 k-points): from 12 s (bands at 15 k-points) to 23 s (bands at 29 k-points) on 4 vCPUs, summing to 74 s.", "r²SCAN+SOC single point with band energies, 11 runs (16 atoms, 30 k-points): from 16 s (bands at 8 k-points) to 1.8 min (bands at 78 k-points) on 16 vCPUs (AMD EPYC), summing to 7.5 min.", "Gaussian-process model of a hybrid's correction to the bands, 4 runs: 3 to 5 s each on 4 vCPUs (AMD EPYC), summing to 17 s.", "HSE06+SOC single point with band energies, 6 runs (16 atoms, 18 k-points, light settings): from 97 s (bands at 6 k-points) to 3.4 min (bands at 9 k-points) on 32 vCPUs (AMD EPYC), summing to 14 min.", "BoltzTraP2, band interpolation and Boltzmann transport (16 atoms, 16 bands, 444 irreducible k-points): 16 s on 4 vCPUs (AMD EPYC).", "BoltzTraP2, band interpolation and search for valleys (16 atoms, 16 bands, 444 irreducible k-points): 14 s on 4 vCPUs (AMD EPYC).", "Together these used 9.7 vCPU-hours."]}}